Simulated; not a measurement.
{"material": "amorphous SiO₂/largely crystalline HfO₂ with an oxide layer of 75% Sn and 25% Sc", "family": "dipole layers between amorphous silica and largely crystalline hafnia", "design": {"dopant": "Sc", "codopant": "Sn", "share": 75}, "added_cations_1e14_per_cm2": {"Sc": 1.81, "Sn": 5.44}, "method": "Learned potentials made this structure. NEP89 quenched the two films, and PET-MAD relaxed them, and then, with every mass set to 25 u, melted the middle of the stack at 5000 K, held it at 3200 K for 4.5 ps, cooled it to 1400 K in 9 ps and then to 100 K, and relaxed it. r²SCAN at 500 eV (PAW, Γ point, dipole correction) then relaxed it for up to 12 steps, towards 0.12 eV/Å. Atoms tagged 0 stayed where the potentials put them, and those tagged 2 moved as one body. The undoped stacks' and crystalline oxides' values were calculated beforehand in the DFT code, with the same PAW files. A threshold shift is the vacuum step of a blank, which is the same stack with a layer of HfO₂, less this stack's.", "check_against_measurements": "This method missed its check: for six elements, differences between mean shifts were 0.32 V off, where 0.25 was allowed and predicting no change gives 0.44. That supports a large change's direction, and not its size. The other quantities are unchecked. Measured with Sc alone, in other stacks: −0.05 V for a whole film of its oxide, with fixed charge taken out (Adachi et al., ECS Transactions 11(4), 157, 2007). No measured shift was compared for Sn.", "limits": "There is no silicon channel, gate metal or fixed charge, and the layer was put at the interface by hand. The potentials have no explicit long-range electrostatics. PET-MAD's energies favour large dipoles more than r²SCAN's do, so it probably exaggerates differences between layers. The slab's free faces can set its gap. The melt's height is fixed by an assumed volume for each oxide, which the added thickness mostly repeats.", "note": "This is one small glass. Its step scatters from glass to glass by 0.6 to 1.2 V, depending on the layer, so only the mean of many is a prediction. A state's shares are as the DFT code divides it among the atoms, and another division would give other shares.", "zero_of_the_shifts": "The blank only adds HfO₂ to HfO₂, which should shift nothing, yet its vacuum step lies 0.26 ± 0.05 V from that of the stack with no layer, for an unknown cause. So the zero of these shifts is unsure by about that much, and those from the blank were mostly more negative than the measured ones. This layer's mean shift is negative from the blank and positive from the stack with no layer, so the calculation doesn't show which way it moves a threshold.", "threshold_shift_of_all_cells_V": {"mean": -0.063, "standard_error": 0.071, "cells": 120, "mean_from_the_stack_with_no_layer": 0.221}, "r2SCAN": {"vacuum_step_hafnia_less_silica_eV": -0.76, "slab_gap_eV": 2.564, "highest_filled_state_shares": {"O": 0.95, "Si": 0.0, "Hf": 0.05, "Sn": 0.0, "Sc": 0.0}, "lowest_empty_state_shares": {"O": 0.59, "Si": 0.03, "Hf": 0.02, "Sn": 0.35, "Sc": 0.02}, "threshold_shift_V": -0.014, "largest_force_left_eV_per_angstrom": 0.084, "dopants": {"Sc": {"effective_coordination_number": 4.21, "oxygen_bond_angstrom": 2.012, "share_of_its_oxygens_on_Si": 0.38, "share_of_its_oxygens_on_Hf": 0.25}, "Sn": {"effective_coordination_number": 4.88, "oxygen_bond_angstrom": 2.025, "share_of_its_oxygens_on_Si": 0.24, "share_of_its_oxygens_on_Hf": 0.52}}, "Si_O_Si_bridges": 45, "oxygens_on_one_Si": 7, "O_O_bonds": 0}, "structure_from_the_learned_potentials": {"cell_angstrom": [10.5, 10.5, 29.0], "elements": "O O O O O O Si O O O O Si O Si O O O O O O Si Si O O O Si O O Si Si O O Si O O O Si Si O O O Si O Si O Si O O O O O Si Si Si O O Si Si O Si O Si O Si O O O Si O O O Si O O O Hf O O O Hf Hf Hf O O O Hf Hf O O O O O O O O O O O Hf O O Hf O Hf O Hf O O Hf Hf O O Hf O O Hf Hf Hf O O O O O Hf Hf Hf O O O O O O Hf O O O Hf Hf O O Hf Hf O O O Sn O O Sn O Sc O Sc Sn O O Sn Sn O O O O Sn O O O O", "tags": "10001101011011010100010001101011110100110100101110011000110110110010001012112222121121221212222111111221211221212112211222212111121221121112221211111111111111111111111", "positions_angstrom": [[6.245, 8.035, 13.048], [0.661, 9.747, 8.07], [6.392, 0.08, 5.805], [7.056, 6.276, 7.695], [9.212, 1.499, 11.73], [6.631, 4.391, 9.652], [3.548, 4.322, 8.317], [0.898, 10.443, 12.436], [1.014, 5.761, 5.447], [1.932, 9.195, 10.553], [3.967, 9.032, 12.086], [2.032, 4.522, 5.746], [4.653, 6.545, 11.626], [7.388, 8.954, 9.594], [0.21, 8.219, 5.952], [8.647, 2.048, 9.318], [8.786, 9.761, 6.795], [3.631, 5.425, 9.47], [6.623, 9.384, 8.22], [3.448, 2.837, 8.964], [7.683, 5.137, 8.626], [5.224, 8.045, 11.752], [4.848, 4.446, 7.348], [6.923, 8.059, 5.87], [3.56, 4.6, 5.094], [9.822, 6.839, 9.276], [6.385, 3.021, 14.814], [0.083, 6.417, 7.859], [1.582, 10.219, 9.364], [8.781, 2.547, 7.82], [8.811, 8.158, 9.299], [4.703, 3.962, 11.392], [2.215, 9.197, 12.234], [2.433, 9.595, 13.916], [0.452, 0.403, 5.692], [0.936, 2.61, 12.165], [10.4, 6.648, 6.248], [6.131, 1.59, 6.373], [2.334, 5.321, 11.712], [10.482, 5.62, 12.744], [1.228, 3.154, 5.297], [6.217, 7.212, 14.483], [7.602, 1.926, 6.932], [0.953, 1.858, 6.258], [0.471, 6.807, 10.394], [5.069, 4.354, 5.741], [8.771, 5.686, 9.681], [6.212, 8.266, 10.482], [6.635, 2.075, 10.957], [2.431, 1.623, 6.868], [10.278, 2.245, 7.312], [0.328, 1.207, 11.584], [8.037, 1.335, 10.614], [3.51, 1.493, 8.06], [5.62, 2.829, 5.421], [5.017, 1.381, 7.526], [7.111, 4.173, 14.005], [6.273, 3.661, 11.072], [8.871, 6.285, 5.762], [3.821, 5.296, 11.069], [0.766, 0.974, 10.041], [7.275, 6.494, 6.103], [7.141, 4.125, 12.37], [1.093, 6.387, 11.826], [2.263, 4.556, 7.358], [8.531, 4.134, 7.688], [7.811, 10.27, 10.419], [10.399, 9.663, 6.625], [6.222, 5.468, 5.348], [3.064, 0.186, 8.869], [1.565, 7.719, 12.576], [7.186, 9.444, 6.684], [0.155, 5.554, 16.519], [4.105, 10.262, 23.893], [0.611, 9.264, 19.951], [9.312, 8.312, 19.79], [9.342, 2.616, 21.892], [7.601, 7.822, 23.848], [7.607, 10.265, 23.896], [5.852, 3.863, 23.476], [5.865, 2.926, 19.756], [7.604, 1.205, 22.371], [2.526, 1.548, 18.251], [7.581, 1.542, 20.147], [4.103, 2.569, 23.843], [0.766, 0.204, 18.446], [4.108, 6.45, 22.37], [9.354, 0.086, 22.082], [0.505, 3.113, 17.664], [4.102, 5.013, 23.901], [8.018, 5.317, 16.533], [2.348, 2.609, 21.891], [0.608, 5.009, 23.906], [9.349, 7.863, 21.89], [5.856, 0.086, 22.079], [9.401, 4.801, 18.67], [2.656, 4.218, 18.125], [5.927, 9.672, 18.313], [2.441, 2.887, 19.809], [7.611, 6.809, 20.276], [0.523, 1.495, 20.063], [5.857, 9.114, 23.468], [5.85, 2.613, 21.888], [4.194, 5.524, 18.683], [7.602, 5.014, 23.905], [9.379, 3.068, 19.766], [5.802, 6.86, 18.328], [0.598, 2.567, 23.846], [9.351, 3.864, 23.48], [5.92, 8.235, 19.802], [5.856, 5.334, 22.086], [4.138, 1.454, 20.221], [7.604, 6.453, 22.376], [4.09, 6.713, 20.29], [10.381, 8.351, 15.529], [2.358, 9.111, 23.469], [0.608, 6.447, 22.373], [7.563, 0.415, 18.428], [4.141, 4.036, 20.133], [2.364, 7.858, 21.884], [7.597, 2.571, 23.849], [4.111, 7.82, 23.841], [9.356, 5.337, 22.094], [2.34, 8.088, 19.758], [4.104, 1.2, 22.368], [0.916, 5.336, 18.5], [2.481, 6.716, 18.269], [9.37, 10.034, 18.23], [8.563, 2.397, 17.904], [0.613, 7.818, 23.84], [5.624, 1.719, 18.065], [2.356, 5.331, 22.083], [9.355, 9.116, 23.474], [7.646, 9.381, 20.03], [0.57, 6.741, 20.076], [0.606, 10.258, 23.899], [7.469, 5.572, 18.634], [4.124, 0.126, 18.542], [0.537, 3.172, 15.122], [2.352, 0.083, 22.08], [0.603, 1.199, 22.373], [2.354, 3.863, 23.476], [0.946, 0.63, 16.323], [5.857, 7.862, 21.884], [5.712, 0.153, 14.266], [9.234, 6.983, 16.209], [7.549, 4.071, 20.101], [8.792, 7.337, 18.101], [10.468, 3.788, 13.356], [9.198, 10.49, 14.026], [0.505, 9.962, 14.698], [7.232, 0.631, 16.35], [4.157, 9.437, 14.82], [5.413, 1.669, 15.921], [0.797, 4.04, 20.118], [5.836, 4.358, 18.245], [7.527, 10.014, 14.749], [1.979, 2.404, 16.428], [4.109, 9.205, 20.028], [4.868, 7.63, 15.211], [7.536, 7.962, 15.233], [4.144, 0.115, 16.427], [9.435, 3.775, 16.557], [6.533, 5.656, 14.316], [8.734, 3.957, 14.387], [2.384, 9.501, 18.236], [3.708, 2.734, 15.6]]}, "structure_after_r2SCAN": {"cell_angstrom": [10.5, 10.5, 29.0], "elements": "O O O O O O Si O O O O Si O Si O O O O O O Si Si O O O Si O O Si Si O O Si O O O Si Si O O O Si O Si O Si O O O O O Si Si Si O O Si Si O Si O Si O Si O O O Si O O O Si O O O Hf O O O Hf Hf Hf O O O Hf Hf O O O O O O O O O O O Hf O O Hf O Hf O Hf O O Hf Hf O O Hf O O Hf Hf Hf O O O O O Hf Hf Hf O O O O O O Hf O O O Hf Hf O O Hf Hf O O O Sn O O Sn O Sc O Sc Sn O O Sn Sn O O O O Sn O O O O", "tags": "10001101011011010100010001101011110100110100101110011000110110110010001012112222121121221212222111111221211221212112211222212111121221121112221211111111111111111111111", "positions_angstrom": [[6.323, 8.139, 12.922], [0.661, 9.747, 8.07], [6.392, 0.08, 5.805], [7.056, 6.276, 7.695], [9.221, 1.41, 11.695], [6.632, 4.379, 9.627], [3.548, 4.322, 8.317], [0.973, 10.436, 12.414], [1.014, 5.761, 5.447], [1.937, 9.178, 10.523], [4.052, 9.062, 11.895], [2.032, 4.522, 5.746], [4.67, 6.534, 11.66], [7.4, 8.924, 9.573], [0.21, 8.219, 5.952], [8.63, 2.01, 9.303], [8.786, 9.761, 6.795], [3.658, 5.418, 9.476], [6.623, 9.384, 8.22], [3.448, 2.837, 8.964], [7.683, 5.137, 8.626], [5.277, 8.027, 11.67], [4.848, 4.446, 7.348], [6.923, 8.059, 5.87], [3.56, 4.6, 5.094], [9.838, 6.843, 9.278], [6.471, 3.237, 14.686], [0.083, 6.417, 7.859], [1.585, 10.213, 9.355], [8.781, 2.547, 7.82], [8.844, 8.174, 9.282], [4.748, 3.961, 11.409], [2.335, 9.216, 12.183], [2.663, 9.701, 13.818], [0.452, 0.403, 5.692], [0.931, 2.589, 12.157], [10.4, 6.648, 6.248], [6.131, 1.59, 6.373], [2.353, 5.302, 11.696], [10.532, 5.705, 12.723], [1.228, 3.154, 5.297], [6.453, 7.429, 14.392], [7.602, 1.926, 6.932], [0.953, 1.858, 6.258], [0.497, 6.834, 10.386], [5.069, 4.354, 5.741], [8.776, 5.698, 9.677], [6.257, 8.115, 10.379], [6.673, 2.102, 11.012], [2.431, 1.623, 6.868], [10.278, 2.245, 7.312], [0.337, 1.18, 11.576], [8.026, 1.306, 10.609], [3.51, 1.493, 8.06], [5.62, 2.829, 5.421], [5.017, 1.381, 7.526], [7.263, 4.361, 13.915], [6.32, 3.69, 11.075], [8.871, 6.285, 5.762], [3.856, 5.285, 11.08], [0.78, 0.97, 10.032], [7.275, 6.494, 6.103], [7.245, 4.262, 12.285], [1.165, 6.433, 11.805], [2.263, 4.556, 7.358], [8.531, 4.134, 7.688], [7.728, 10.246, 10.435], [10.399, 9.663, 6.625], [6.222, 5.468, 5.348], [3.064, 0.186, 8.869], [1.715, 7.732, 12.555], [7.186, 9.444, 6.684], [0.405, 5.834, 16.421], [4.358, 10.619, 23.797], [0.858, 9.61, 19.874], [9.569, 8.64, 19.687], [9.594, 2.972, 21.795], [7.854, 8.179, 23.751], [7.86, 10.621, 23.799], [6.105, 4.22, 23.379], [6.114, 3.265, 19.658], [7.857, 1.561, 22.274], [2.775, 1.869, 18.183], [7.82, 1.882, 20.054], [4.356, 2.926, 23.746], [1.01, 0.536, 18.377], [4.36, 6.806, 22.273], [9.607, 0.442, 21.985], [0.731, 3.39, 17.61], [4.354, 5.369, 23.805], [8.271, 5.614, 16.438], [2.6, 2.966, 21.794], [0.86, 5.366, 23.809], [9.602, 8.22, 21.794], [6.109, 0.443, 21.982], [9.652, 5.114, 18.569], [2.896, 4.537, 17.998], [6.171, 10.004, 18.248], [2.697, 3.232, 19.722], [7.876, 7.156, 20.167], [0.762, 1.84, 19.983], [6.11, 9.471, 23.371], [6.103, 2.969, 21.791], [4.445, 5.861, 18.572], [7.855, 5.371, 23.809], [9.635, 3.402, 19.69], [6.059, 7.194, 18.237], [0.85, 2.924, 23.75], [9.604, 4.221, 23.384], [6.171, 8.565, 19.714], [6.109, 5.69, 21.989], [4.399, 1.801, 20.132], [7.857, 6.809, 22.279], [4.346, 7.054, 20.18], [10.621, 8.607, 15.398], [2.611, 9.468, 23.372], [0.861, 6.803, 22.277], [7.817, 0.732, 18.356], [4.385, 4.387, 20.021], [2.616, 8.215, 21.787], [7.85, 2.928, 23.752], [4.364, 8.177, 23.745], [9.608, 5.694, 21.997], [2.589, 8.421, 19.666], [4.357, 1.557, 22.272], [1.165, 5.674, 18.402], [2.73, 7.049, 18.169], [9.626, 10.36, 18.116], [8.778, 2.72, 17.823], [0.866, 8.174, 23.744], [5.843, 2.045, 17.965], [2.609, 5.688, 21.987], [9.608, 9.472, 23.377], [7.91, 9.72, 19.93], [0.811, 7.086, 19.96], [0.858, 10.615, 23.802], [7.72, 5.902, 18.543], [4.365, 0.445, 18.479], [0.749, 3.462, 15.078], [2.605, 0.44, 21.983], [0.856, 1.556, 22.276], [2.606, 4.22, 23.379], [1.241, 0.923, 16.253], [6.11, 8.218, 21.787], [5.963, 0.315, 14.169], [9.482, 7.252, 16.095], [7.796, 4.414, 20.006], [9.058, 7.663, 17.977], [10.567, 3.867, 13.307], [9.476, 10.965, 14.17], [0.775, 10.239, 14.658], [7.428, 0.906, 16.284], [4.396, 9.629, 14.766], [5.607, 1.911, 15.856], [1.059, 4.394, 20.021], [6.088, 4.687, 18.142], [7.79, 10.304, 14.698], [2.206, 2.726, 16.381], [4.353, 9.542, 19.955], [5.153, 7.852, 15.205], [7.807, 8.225, 15.031], [4.384, 0.353, 16.343], [9.668, 4.069, 16.506], [6.78, 5.871, 14.237], [8.861, 4.078, 14.335], [2.626, 9.825, 18.159], [3.908, 2.967, 15.508]]}, "run_times": ["melt and quench of 2 cells with the learned potential PET-MAD, 64 runs (167 atoms): 2,119 to 5,516 s each on 4 vCPUs (AMD EPYC, Intel Xeon).", "r²SCAN relaxation, 127 runs (167 atoms): 116 to 1,240 s each on 16 vCPUs (AMD EPYC, Intel Xeon).", "HSE06 single point, 4 runs (167 atoms): 439 to 842 s each on 16 vCPUs (AMD EPYC, Intel Xeon)."]}